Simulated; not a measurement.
{"title": "Diffusion of Ru through Nb₄N₃, by Nb vacancies", "series": ["Guests in Nb₄N₃, on the Nb site", "Ru in conducting nitrides, on a metal's site"], "method": "Plane-wave PAW DFT in our DFT code, in a neutral periodic cell of the ideal crystal, of fixed size, at 0 K, with no zero-point energy or spin–orbit coupling. The learned potential PET-OMat-S 1.0 proposed starting structures, and gives none of the values. r²SCAN relaxed them with quicker settings: a 2×2×2 k-mesh, a smearing of 0.2 eV, coarser grids, larger cores for a host's late metals, and plane waves that fade out around 390 eV. r²SCAN's energies are single points at those structures, on a 6×6×6 mesh (interpolated from a coarser one) with that cutoff at 510 eV and a search for lower electronic and magnetic states, and are extrapolated from a smearing of 0.1 eV to none. PBEsol, RPBE and optB86b-vdW gave single points on the coarse mesh, with spin only where r²SCAN has moments and with those structures stretched to each one's own lattice, and take r²SCAN's correction for the mesh. HSE06 did likewise at r²SCAN's lattice, for r²SCAN's lowest form and highest saddle alone, though a hybrid on so coarse a mesh is unreliable in a conductor.", "search": "The potential found 26 forms and tried 95 paths between them. r²SCAN then made 17 relaxations, screened the saddles that could matter by single points, and made 10 climbing-image elastic bands, from bent starts. No saddle's vibrations were calculated. The search allows one vacancy, within 5.5 Å of the guest, and at most one host atom on a wrong site, so it leaves out clusters of vacancies. This is diffusion through the perfect lattice, while in a real film grain boundaries are often much faster.", "definitions": "The migration barrier is the highest saddle of the lowest path found on which the guest can travel without end, over the defect's lowest form. The pair has to travel as a whole, so the vacancy must also get round the guest, or leave it and come back. A binding energy is positive where the two attract. The activation energies are the highest saddle over the lone guest on its site, with and without the cost of making the vacancy, and hold at low temperature while few guests are paired. But where a vacancy costs less than the binding energy, most guests on these sites are paired in equilibrium, so the one with equilibrium vacancies counts from the pair, and equals the migration barrier. Clusters aren't allowed for. A guest that prefers another sort of site has to pay that difference too. A removed host atom goes to a reservoir at either of two limits. Each is where the host meets that pure element (body-centred cubic Nb; N₂ gas) or, if that comes first, where the other element's vacancies cost nothing. Each method has its own limits, which are named as in r²SCAN. These are outer bounds, which ignore antisites, the host's other compounds and any that the guest would form. A relaxation volume is by how much the defect would swell the crystal at a fixed shape (which the bulk modulus also assumes), and directions are on the conventional cell's three axes.", "known_errors": "Against measurements, the main method's activation energies with equilibrium vacancies, taken at a pure element's chemical potential or midway between the two and not at these records' narrower limits, were 51% off on average (2.25 eV, and at worst 101% too high, for Mo in MoSi₂) for 10 cases in TiC, ZrC, NbC, NiAl, MoSi₂, TiSi₂, CoSi₂ and TiN, and 9 were too high. That misses our mark for the values. The other functionals erred alike. The cell's size and the search's limits explain a part. The rest, which wasn't tested, is probably that real samples are off stoichiometry, and diffuse by clusters of defects or along boundaries. So diffusion in a real film may be many decades faster. The barrier wasn't checked apart from the other terms. In tests, a final mesh 1.6 times as dense moved 9 barriers by 0.01 eV on average (0.4% of their size, and 0.03 eV at most), and 21 vacancies' formation energies by 0.03 eV on average (1.4% of their size, and 0.13 eV at most). Cells of twice the size moved 14 barriers by 0.09 eV on average (3.0% of their size, and 0.39 eV at most), and 12 vacancies' formation energies by 0.07 eV on average (2.3% of their size, and 0.29 eV at most). VASP in our DFT code's place moved 7 barriers by 0.01 eV on average (0.3% of their size, and 0.02 eV at most), and 4 vacancies' formation energies by 0.01 eV on average (0.3% of their size, and 0.02 eV at most). The search can miss a lower path or form. Of 53 routes that a test searched again, twice as hard and with other potentials, 4 ended with a saddle or a resting form over 0.1 eV lower, and 2 with one that much higher, by up to 23% of the barrier. Binding energies are less sure in proportion. The denser mesh moved 7 of them by 0.03 eV on average (9% of their size, and 0.06 eV at most), and the larger cells moved 10 by 0.04 eV (10%, and 0.14 eV at most).", "host": {"name": "Nb₄N₃", "structure": "Nb₄N₃ type, which is rock salt with ordered vacancies on a quarter of the nitrogen sites", "space_group": "I4/mmm (139)", "r²SCAN lattice constants, Å": [4.396, 4.396, 8.615], "r²SCAN bulk modulus, GPa": 299, "supercell": "112 sites, at least 12.31 Å from their images", "formation energy, eV per atom": {"r²SCAN": -1.13, "PBEsol": -1.17, "RPBE": -0.84, "optB86b-vdW": -1.16}, "r²SCAN mean Bader charges, e": {"Nb": 1.36, "N": -1.82}, "r²SCAN chemical potentials, in eV from the pure elements'": {"Nb-rich (where N vacancies cost nothing)": {"Nb": -0.1, "N": -2.51}, "N-rich (where Nb vacancies cost nothing)": {"Nb": -1.73, "N": -0.34}}}, "values": {"migration barrier, eV": {"r²SCAN": 3.25, "PBEsol": 3.2, "RPBE": 3.03, "optB86b-vdW": 3.11, "HSE06": 3.54}, "vacancy's formation energy, eV": {"against pure Nb": {"r²SCAN": 1.73, "PBEsol": 2.21, "RPBE": 1.45, "optB86b-vdW": 2.07}, "Nb-rich (where N vacancies cost nothing)": {"r²SCAN": 1.63, "PBEsol": 2.2, "RPBE": 1.37, "optB86b-vdW": 2.05}, "N-rich (where Nb vacancies cost nothing)": {"r²SCAN": 0.0, "PBEsol": 0.16, "RPBE": 0.0, "optB86b-vdW": 0.04}}, "activation energy with equilibrium vacancies, eV": {"Nb-rich (where N vacancies cost nothing)": {"r²SCAN": 4.76, "PBEsol": 5.3, "RPBE": 4.3, "optB86b-vdW": 5.06}, "N-rich (where Nb vacancies cost nothing)": {"r²SCAN": 3.25, "PBEsol": 3.26, "RPBE": 3.03, "optB86b-vdW": 3.11}}, "binding energy of the lowest pair, eV": {"r²SCAN": 0.11, "PBEsol": 0.1, "RPBE": 0.1, "optB86b-vdW": 0.1}, "activation energy at a fixed concentration of vacancies, eV": {"r²SCAN": 3.13, "PBEsol": 3.1, "RPBE": 2.93, "optB86b-vdW": 3.01}, "the path's highest hop that moves the guest": {"in which": "the guest moves 3.17 Å", "its top over the lowest pair, eV": {"r²SCAN": 2.56, "PBEsol": 2.42, "RPBE": 2.26, "optB86b-vdW": 2.41}}, "directions": "That barrier is for travel within the (0 0 1) plane or any equivalent. A vacancy that goes further than 5.5 Å from the guest wasn't tried, and might open more directions at that barrier.", "migration barrier in all three dimensions (an upper bound), eV": {"r²SCAN": 3.87, "PBEsol": 4.11, "RPBE": 3.66, "optB86b-vdW": 3.96}, "agreement": "r²SCAN, PBEsol, RPBE and optB86b-vdW put the migration barrier from 3.03 to 3.25 eV, a spread of 7% of r²SCAN's value."}, "rates": {"about": "Each is log₁₀ of a rate in s⁻¹, as ν exp(−E/kT) with that functional's energy. ν is 4.2 THz, the frequency in a sine-shaped well of the limiting hop's r²SCAN height, length and mass. That leaves out the entropy and the number of equivalent hops, which can add two or more decades, and an error of 0.1 eV is 0.75 decades at 400 °C.", "one pair's passages over the highest saddle": {"100 °C": {"r²SCAN": -31.2, "PBEsol": -30.5, "RPBE": -28.3, "optB86b-vdW": -29.4}, "400 °C": {"r²SCAN": -11.7, "PBEsol": -11.3, "RPBE": -10.1, "optB86b-vdW": -10.7}, "800 °C": {"r²SCAN": -2.6, "PBEsol": -2.4, "RPBE": -1.6, "optB86b-vdW": -2.0}}}, "the lowest form, in r²SCAN": {"form": "The guest is on a site of Nb, 0.11 Å from its centre. Empty site: Nb (3.0 Å from the guest).", "guest's nearest atoms' distances, Å": {"N": [2.12, 2.13, 2.16, 2.16]}, "guest's Bader charge, e": 0.29, "guest's Bader volume, Å³": 16.2, "guest's moment, μB": 0.0, "relaxation volume, Å³": -6.6, "atoms around the guest (x y z from it, Å)": "N 0.00 0.08 -2.12; N 0.00 0.01 2.13; N 2.15 0.08 -0.10; N -2.15 0.08 -0.09; Nb 0.00 -2.16 2.02; Nb 2.12 0.13 2.11; Nb -2.13 0.13 2.11; Nb 0.00 -2.09 -2.16; Nb 2.19 -2.10 -0.07; Nb -2.20 -2.10 -0.07; Nb 0.00 2.24 -2.15; Nb 2.18 2.24 -0.04; Nb -2.19 2.24 -0.04; Nb 2.18 0.09 -2.35; Nb -2.19 0.09 -2.34"}, "the highest saddle, in r²SCAN": {"on a hop in which": "an atom of Nb moves 3.02 Å", "that atom's nearest atoms' distances, Å": {"N": [2.05, 2.34, 2.51, 2.61], "Nb": [2.62]}, "guest's nearest atoms' distances, Å": {"N": [2.09, 2.12, 2.18, 2.2]}, "guest's Bader charge, e": 0.26, "guest's Bader volume, Å³": 16.2, "guest's moment, μB": 0.0, "relaxation volume, Å³": -5.5, "atoms around the guest (x y z from it, Å)": "N 0.13 -0.05 -2.09; N 0.10 -0.05 2.11; N -2.17 -0.12 0.17; N 2.20 -0.05 0.09; Nb -2.03 -0.14 -1.97; Nb 0.10 2.16 -2.02; Nb -2.09 2.10 0.08; Nb -0.02 -2.22 -2.07; Nb 0.11 2.11 2.20; Nb 2.28 2.10 0.07; Nb 0.17 -2.18 2.22; Nb 2.25 -2.21 0.07; Nb -2.08 -0.06 2.38; Nb 2.36 -0.05 -2.13; Nb 2.30 -0.07 2.34"}, "path": {"about": "Energies here are r²SCAN's with the quicker settings, over form A, which is the lowest with the final ones. These hops can be repeated without end, and each round advances the guest by 3.11 Å along [1 -1 0] on average.", "forms": {"A": {"energy, eV": 0.0, "form": "The guest is on a site of Nb, 0.11 Å from its centre. Empty site: Nb (3.0 Å from the guest)."}, "B": {"energy, eV": 0.65, "form": "The guest is on a site of Nb, 0.14 Å from its centre. Empty site: Nb (3.1 Å from the guest)."}, "C": {"energy, eV": 0.2, "form": "The guest is on a site of Nb, 0.04 Å from its centre. Empty site: Nb (5.3 Å from the guest)."}, "D": {"energy, eV": 0.57, "form": "The guest is on a site of Nb, 0.07 Å from its centre. Empty site: Nb (4.5 Å from the guest)."}}, "hops": [{"from": "A", "to": "B", "in which": "an atom of Nb moves 2.94 Å", "top, eV": 3.03}, {"from": "B", "to": "C", "in which": "an atom of Nb moves 3.02 Å", "top, eV": 3.3}, {"from": "C", "to": "D", "in which": "an atom of Nb moves 2.99 Å", "top, eV": 3.24}, {"from": "D", "to": "C", "in which": "an atom of Nb moves 2.99 Å", "top, eV": 3.24}, {"from": "C", "to": "B", "in which": "an atom of Nb moves 3.02 Å", "top, eV": 3.3}, {"from": "B", "to": "B", "in which": "the guest moves 3.17 Å", "top, eV": 2.6}, {"from": "B", "to": "A", "in which": "an atom of Nb moves 2.94 Å", "top, eV": 3.03}]}, "run_times": ["r²SCAN relaxation of the perfect supercell, in our DFT code (112 atoms): 61 s on 16 vCPUs (AMD EPYC).", "r²SCAN single points at the full cutoff, on the fine mesh with a search for lower electronic states, and on the coarse mesh, in our DFT code, 13 runs (111 to 112 atoms): 877 to 2,382 s each on 16 vCPUs (AMD EPYC, Intel Xeon).", "single points in PBEsol, RPBE, optB86b-vdW, in our DFT code, 4 runs (111 to 112 atoms): 123 to 2,404 s each on 8 vCPUs (AMD EPYC, Intel Xeon).", "relaxations of a reference crystal or molecule in each functional, in our DFT code, 8 runs (1 to 7 atoms): 7 to 106 s each on 8 vCPUs (AMD EPYC).", "a search for forms and paths with the learned potential PET-OMat-S 1.0, which only proposes structures (111 atoms): 944 s on 8 vCPUs (AMD EPYC).", "a stretch of the search for the lowest path, which is many r²SCAN relaxations and elastic bands, in our DFT code, 3 runs (111 atoms): 748 to 2,967 s each on 16 vCPUs (AMD EPYC).", "single points in HSE06, in our DFT code (111 atoms): 47 s on one H200.", "a search for single sites' forms with the learned potential PET-OMat-S 1.0, which only proposes structures, 2 runs (111 to 112 atoms): 226 to 933 s each on 4 vCPUs (AMD EPYC).", "r²SCAN relaxations of one site, in our DFT code, 2 runs (111 to 112 atoms): 590 to 597 s each on 8 vCPUs (AMD EPYC)."]}